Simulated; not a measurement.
{"step": "Sc(N(CH3)2)* + H* → Sc* + HN(CH3)2*", "face": "ScSi(010)", "about": "Part of a network of reactions for the thermal atomic layer deposition of ScSi on itself. The slab was cut from the crystal at rev-vdW-DF2's lattice (a = 3.975, b = 9.870, c = 3.658 Å), and is 7.6 Å thick, with its lowest 50% of atoms held and Sc and Si outermost. In rev-vdW-DF2 it had the lowest surface energy of 26 endings of 9 low-index faces that aren't polar, each in its smallest cell, at chemical potentials midway between those of the film's equilibria with its two neighbouring solids. In rev-vdW-DF2's tests of this slab with Cl, CO and an adatom, a finer k-mesh than the energies' moved an energy of adsorption by up to 0.01 eV (0.6%), a wider cell (where the site was the same) by 0.007 eV (0.3%), and more held layers by 0.02 eV (1.1%), where the percentages are of those energies' mean size. Its low work function can bring the program's warning of density in the vacuum, but 7.5 Å more vacuum moved the energies of HN(CH₃)₂, CH₃ and Br by at most 0.001 eV (0.1% of their binding).", "method": "Plane-wave PAW DFT in our DFT code. rev-vdW-DF2 made the structures and vibrations, from starts that learned potentials proposed, and r²SCAN+rVV10, optB88-vdW and RPBE are single points on those structures. optB88-vdW is close kin to rev-vdW-DF2, so their agreement shows little, and RPBE has no dispersion, so it binds large fragments too weakly. A star marks what is adsorbed. Each fragment is alone in its cell on a clean face, where a film that grows is crowded and rough. Energies are electronic, with no zero-point energy unless they say so. The slab is Sc32Si32, with its lowest 32 atoms held, in a cell of 1.16 nm² by 25 Å, with a dipole correction. Its k-mesh is 2×2 shifted for structures and 3×3 for energies, which are extrapolated from a Gaussian smearing of 0.2 eV. Each energy had a search for lower electronic states. rev-vdW-DF2's also tested for a magnet, and the other methods have spin only where it found one. Wavenumbers are with the slab held still, so by the reduced mass the stretch of a bond to one of its atoms is too low, by up to about half where that atom is much the lighter. Reactants and products are each at their lowest found, and apart, from runs that aren't among those timed here. Atoms count as bonded within 1.22 times the sum of their covalent radii plus 0.1 Å, and hollows of different stacking aren't told apart.", "search": "The learned potential PET-MAD began 18 scans and 40 guesses with the bonds half made, and refined the lowest, which it also tried at 24 other places. Another learned potential climbed from 32 copies of the lowest tops. DFT tried 4 of the lowest paths, and a lower one may exist. Moves between sites and conformers are taken to be faster than the step. One calculator jumped between all these structures, which is the likely cause of any warning on its trajectory's energy.", "known_errors": ["Against 15 barriers of small molecules on Ru, Rh, Ir and NiAl, derived from measurements (three are those of functionals that match molecular beams, one of them RPBE), the mean absolute error was 0.41 eV (46% of the mean size) in rev-vdW-DF2, 0.50 (55%) in r²SCAN+rVV10, 0.35 (39%) in optB88-vdW and 0.16 (18%) in RPBE. On average rev-vdW-DF2 put the 7 from the gas 0.56 eV (77%) too low, the 5 splittings on the surface 0.29 eV (31%) too low and the 3 recombinations 0.28 eV (22%) too high. In rev-vdW-DF2, 29 differences between them of over 0.2 eV (0.87 on average) were 58% off, and 86% had the right sign. So rev-vdW-DF2 missed our pass mark (0.2 eV and 25%, with differences under 50% off and 85% right in sign). RPBE met it. Trends between faces are barely tested. No measured case had a halogen, a precursor or a large ligand, or was on Mo or a silicide.", "In all 26 whole reactions that were checked against tabulated enthalpies (of metal halides, carbonyls and RuO₄), all four methods put the way from the gaseous precursor to the film too far uphill, by a mean 1.6 to 1.9 eV a molecule (47% to 57% of the mean size). Their spread doesn't show this error, and how it's shared among the steps is unknown.", "A random 162 steps were searched again on PET-MAD alone, about three times as hard and from another seed. In rev-vdW-DF2 its top was over 0.1 eV lower (about 14% of a typical barrier) in 24, and that much higher in 11. Only 10 of the lower ones were converged saddles that lead to the products, and those were at most 0.5 eV lower.", "As a test of the program alone, VASP made r²SCAN+rVV10 single points on the same structures for 1099 steps of smaller fragments without spin. Its barriers differed from our DFT code's by a mean 0.004 eV (0.6% of their mean size), and by at most 0.03."], "outcome": "The top is a saddle that was converged on DFT's forces, with a negative curvature along its mode. DFT relaxations from its two sides gave the structures before and after it. Those could stop at 0.05 eV/Å, so either may be a shelf and no true minimum. It's the highest point of a path of several stages, not all of which DFT followed.", "top_above_the_reactants_eV": {"rev-vdW-DF2": 1.66, "r²SCAN+rVV10": 2.0, "optB88-vdW": 1.79, "RPBE": 1.81, "range": "0.34 eV, 19% of their mean size (0.34 eV without RPBE)"}, "reaction_energy_eV": {"rev-vdW-DF2": 1.23, "r²SCAN+rVV10": 1.39, "optB88-vdW": 1.31, "RPBE": 1.13, "range": "0.26 eV, 21% of their mean size (0.16 eV without RPBE)", "signs": "agree"}, "rates": {"about": "By transition-state theory, at kT/h over the highest in free energy of the top and the two sides, with no tunnelling, diffusion or count of equivalent paths. Where two fragments meet, a constant is per site, and is to be multiplied by both coverages. The adsorbate's atoms vibrate harmonically on a rigid slab, with imaginary modes and those under 50 cm⁻¹ raised to that, which understates the entropy of what is loosely bound.", "°C": [200, 300, 400], "forward": {"rev-vdW-DF2_zero_point_change_to_the_top_eV": 0.0, "rev-vdW-DF2_prefactor_over_the_top_at_300_°C_per_s": "6.8e+12", "log10_rate_constant_per_s": {"rev-vdW-DF2": [-4.9, -1.8, 0.4], "r²SCAN+rVV10": [-8.5, -4.8, -2.1], "optB88-vdW": [-6.2, -2.9, -0.5], "RPBE": [-6.5, -3.1, -0.7], "range": [3.6, 3.0, 2.5], "range_without_RPBE": [3.6, 3.0, 2.5]}}, "backward": {"rev-vdW-DF2_zero_point_change_to_the_top_eV": -0.21, "rev-vdW-DF2_prefactor_over_the_top_at_300_°C_per_s": "1.7e+12", "log10_rate_constant_per_s": {"rev-vdW-DF2": [9.8, 10.3, 10.6], "r²SCAN+rVV10": [7.9, 8.7, 9.3], "optB88-vdW": [9.4, 9.9, 10.3], "RPBE": [7.2, 8.1, 8.8], "range": [2.6, 2.2, 1.8], "range_without_RPBE": [1.9, 1.6, 1.3]}}}, "in_rev-vdW-DF2": {"apart": {"Sc(N(CH3)2)*": "Sc to 4 Sc and 1 Si; N to 1 Sc", "H*": "H to 2 Sc", "Sc*": "Sc to 4 Sc and 1 Si", "HN(CH3)2*": "N to 1 Sc"}, "along_the_path": {"before": {"eV_against_the_top_on_the_structures_mesh": -1.53, "parting_Sc1–N6_Å": 2.09, "forming_N6–H11_Å": 2.69, "bonded": "Sc to 4 Sc and 1 Si; N to 1 Sc; H to 2 Sc"}, "top": {"eV_against_the_top_on_the_structures_mesh": 0.0, "parting_Sc1–N6_Å": 2.21, "forming_N6–H11_Å": 1.33, "bonded": "Sc to 4 Sc and 1 Si; N to 1 Sc; H to 1 Sc"}, "after": {"eV_against_the_top_on_the_structures_mesh": -0.26, "parting_Sc1–N6_Å": 2.38, "forming_N6–H11_Å": 1.05, "bonded": "Sc to 4 Sc and 1 Si"}}, "at_the_top": {"bonds_to_the_slab_Å": {"Sc1–Si(s)": [2.59], "Sc1–Sc(s)": [3.15, 3.31, 3.38, 3.53], "N6–Sc(s)": [2.45], "H11–Sc(s)": [2.0]}, "own_bonds_Å": {"Sc1–C2": 2.7, "Sc1–N6": 2.21, "C2–N6": 1.47, "N6–C7": 1.48, "N6–H11": 1.33}, "bader_charge_e": -0.05, "bader_charges_e": {"Sc1": 0.63, "C2": 0.25, "N6": -1.1, "C7": 0.29}, "work_function_eV": {"clean": 2.93, "with_it": 2.77}, "d_band_centre_of_the_bonded_atoms_when_clean_eV": 1.38, "largest_move_of_a_slab_atom_Å": 0.12, "wavenumbers_cm-1": "1161i 65 69 85 123 139 162 166 188 207 234 416 462 873 946 1024 1071 1104 1142 1186 1367 1379 1399 1416 1424 1432 1451 2695 2833 2892 2963 2974 2987", "structure_Å": "Sc1 0.00 0.00 2.07; C2 -1.48 -1.94 3.22; H3 -2.22 -2.76 3.04; H4 -2.00 -1.01 2.87; H5 -1.27 -1.86 4.29; N6 -0.26 -2.17 2.44; C7 0.78 -2.87 3.24; H8 1.06 -2.27 4.11; H9 1.67 -3.02 2.61; H10 0.41 -3.85 3.58; H11 -0.69 -3.16 1.67; Si(s) 0.07 0.26 -0.51; Sc(s) 0.24 -2.42 0.06; Sc(s) -0.15 2.91 0.07; Sc(s) -2.59 0.33 0.04; Sc(s) 2.72 0.27 0.08"}}, "run_times": ["a search for a fragment's poses with the learned potential PET-MAD (74 atoms): 372 s on 16 vCPUs (Intel Xeon).", "a search for a step's saddles with the learned potential PET-MAD (75 atoms): 2,082 s on 16 vCPUs (AMD EPYC).", "rev-vdW-DF2 search for a saddle and its ends in our DFT code, with the learned potential PET-MAD choosing the steps, 2 runs (75 atoms): 1,821 to 2,863 s each on 16 vCPUs (AMD EPYC, Intel Xeon).", "rev-vdW-DF2 relaxation of a slab in our DFT code (64 atoms): 66 s on 16 vCPUs (Intel Xeon).", "rev-vdW-DF2 single point on a slab in our DFT code, with a search for lower electronic states, 3 runs (64 to 75 atoms): 26 to 1,487 s each on 16 vCPUs (AMD EPYC, Intel Xeon).", "r²SCAN+rVV10 single point on a slab in our DFT code, with a search for lower electronic states, 2 runs (64 to 75 atoms): 99 to 164 s each on 16 vCPUs (AMD EPYC, Intel Xeon).", "optB88-vdW single point on a slab in our DFT code, with a search for lower electronic states, 2 runs (64 to 75 atoms): 34 to 76 s each on 16 vCPUs (AMD EPYC).", "RPBE single point on a slab in our DFT code, with a search for lower electronic states, 2 runs (64 to 75 atoms): 48 to 65 s each on 16 vCPUs (AMD EPYC, Intel Xeon).", "searches for saddles and their ends with a learned potential, and not DFT (75 atoms): 19 s on one shared H100.", "rev-vdW-DF2 force constants of an adsorbate by finite differences in our DFT code, 2 runs (75 atoms): 847 to 1,589 s each on 16 vCPUs (AMD EPYC)."]}